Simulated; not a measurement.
{"formula": "Tl3U3NpS8", "space_group": "R-3m", "property": "Bader charges", "method": {"name": "r²SCAN+rVV10, with Bader's analysis of the density", "program": "our DFT code", "known_error": "In our tests on over 100 crystals, our DFT code's and VASP's mean charges of an element differed by 0.01 e in the median, and by about 0.3 e at most, in perchlorates, where our DFT code's match a calculation with all the electrons."}, "notes": ["A Bader charge is not an oxidation state: in a salt it's usually smaller, and in an alloy it also counts how the atoms share the space.", "Our own script averages the atoms' charges, and gives any maximum of the density on a bond between two like atoms of a non-metal or metalloid to those atoms.", "Electrons between the atoms, as in an electride, count as an atom's unless the density has a maximum there.", "The values leave out spin–orbit coupling.", "The remaining notes are on the crystal's structure and ground state.", "A partly filled 5f shell has several states in r²SCAN, and a calculation can end in one that is up to 0.1 eV per atom above the lowest, with another gap and another ranking of the magnetic orders.", "The ground state's moments on uranium and neptunium are the spins alone, without the orbital moments that spin–orbit coupling brings. The real moments on uranium and neptunium, and their order, may be quite different, or they may vanish.", "r²SCAN puts the filled 5f levels of uranium and neptunium too high and the empty ones too low, which can close a gap, and then makes its magnetic order unreliable.", "r²SCAN+rVV10 can give a metal moments that are too large, or that the real one lacks, and can choose the wrong order."], "caution": "The crystal's structure or ground state is in some doubt; see the notes after the results.", "values": {"mean_charges_e": {"Tl": 0.61, "U": 1.97, "Np": 1.88, "S": -1.2}, "mean_basin_volumes_Å3": {"Tl": 31.5, "U": 20.9, "Np": 20.6, "S": 30.0}}, "structure": {"cell": {"a": 8.159, "c": 22.149}, "sites": [["Tl", "9d", 0.5, 0, 0.5], ["U", "9e", 0.5, 0, 0], ["Np", "3a", 0, 0, 0], ["S", "6c", 0, 0, 0.2661], ["S", "18h", 0.1652, 0.8348, 0.6003]], "relaxed_in": "r²SCAN+rVV10", "starting_structure": "a calculated one from the Alexandria database"}, "ground_state": {"method": "r²SCAN+rVV10", "program": "our DFT code", "energy_above_hull_meV_per_atom": 53, "magnetic_order": "ferromagnetic", "kind_of_order_is_decided_in_this_method": false}, "notes_on_the_results": {"notes": ["The remaining notes are on the crystal's structure and ground state.", "The magnetic order is undecided, since the lowest states are too close to rank with confidence.", "Spin–orbit coupling takes the ground state's density of states at the Fermi level from 0.23 to 0.36 per eV per atom."]}, "run_times": {"this_property": ["Our DFT code, r²SCAN+rVV10 single point with Bader charges (15 atoms, 6×6×6 k-mesh, spin-polarised): 2.5 min on 16 vCPUs (Intel Xeon)."]}}